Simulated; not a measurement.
{"material": "BiOBr on MgAl₂Se₄", "family": "stacked monolayers of unlike semiconductors", "design": {"first": "MgAl2Se4", "second": "BiOBr"}, "what": "The band offsets of one monolayer on another. The barrier for an electron is the second sheet's conduction edge less the first's, and for a hole the first's valence edge less the second's. Where a sheet's two faces are of different elements, the one named last faces the other sheet. A polar sheet's free structure may be given either way up. No sheet's stability was tested. Structures are Cartesian, in Å.", "method": "Each free sheet is relaxed in r²SCAN+rVV10 within its structure type, after a rough relaxation in PBEsol. Its band edges against the vacuum are HSE06's, with r²SCAN's shift by spin–orbit coupling. A slightly strained common cell, relaxed in r²SCAN+rVV10, adds the dipole that joining makes. It stands for a twisted or incommensurate stack, on which the spacing and binding depend. The sheets' mixing of states and screening of each other are left out, as are excitons, and an alloy is one ordered cell. All is in VASP, without spin polarisation.", "check_against_measurements": {"summary": "No barrier for electrons was scored against a measurement in this family. Five between dichalcogenides of Mo, W or Pt were missed by 0.07 eV on average (Baranowski 2017, Li 2021, Catanzaro 2023, Zhao 2024, Zhang 2025). The one that was found for another sheet, from MoS₂ into BN, is converted from two measurements for holes that disagree (Xing 2020, Huberich 2026), and the calculation is 1.3 eV under their mean. The barrier for holes failed its check, mostly through doubtful measurements that it missed by up to 2.8 eV, as from WSe₂ into SnS₂ (Zribi 2019). It was 0.4 to 0.5 eV too small into BN from three dichalcogenides (Ulstrup 2019, Sushko 2020, Magorrian 2022), and 0.4 too large from MoSe₂ into PbI₂ (Xiao 2020). From WS₂ into GaS it is 0.97 eV, against 0.58 for stoichiometric GaS and 0.92 for a sulphur-poor film (Lu 2021). The least change below is a guess from those misses. No binding energy was checked.", "properties": {"barrier for electrons": {"bar": "unchecked", "least_change_taken_as_resolved": "0.6 eV"}}, "failed": {"barrier for holes": "an error in a change of 1.12 eV, against a bar of 0.35 and 1.07 for predicting no change, mostly through three doubtful measurements among nine"}}, "first": {"name": "MgAl2Se4", "formula": "MgAl2Se4", "structure_type": "octahedra between two planes of tetrahedra", "edges_against_the_facing_vacuum_eV": {"r2SCAN": {"valence": -5.153, "conduction": -3.225}, "HSE06": {"valence": -5.462, "conduction": -3.23}, "HSE06_with_spin_orbit_shift": {"valence": -5.329, "conduction": -3.228}}, "edges_in_this_cell's_zone": ["Γ", "Γ"], "gap_eV": 2.101, "least_direct_gap_eV": 2.101, "vacuum_rise_from_far_to_facing_side_eV": 0.0, "before_relaxing": {"symbols": ["Mg", "Se", "Se", "Al", "Al", "Se", "Se"], "cell": [[3.92225, 0.0, 0.0], [-1.961125, 3.396768, 0.0], [0.0, 0.0, 23.64387]], "positions": [[0.0, 0.0, 11.821935], [1.961125, 1.132256, 13.259772], [-0.0, 2.264512, 10.384098], [1.961125, 1.132256, 15.570261], [-0.0, 2.264512, 8.073609], [0.0, 0.0, 16.64387], [0.0, 0.0, 7.0]]}, "relaxed": {"symbols": ["Mg", "Se", "Se", "Al", "Al", "Se", "Se"], "cell": [[3.870182, 0.0, 0.0], [-1.935091, 3.351676, 0.0], [0.0, 0.0, 23.573022]], "positions": [[0.0, 0.0, 11.786511], [1.935091, 1.117225, 13.23052], [0.0, 2.234451, 10.342501], [1.935091, 1.117225, 15.516418], [0.0, 2.234451, 8.056604], [0.0, 0.0, 16.573022], [0.0, 0.0, 7.0]]}}, "second": {"name": "BiOBr", "formula": "BiOBr", "structure_type": "square, like PbFCl", "edges_against_the_facing_vacuum_eV": {"r2SCAN": {"valence": -7.564, "conduction": -4.671}, "HSE06": {"valence": -7.965, "conduction": -4.554}, "HSE06_with_spin_orbit_shift": {"valence": -7.905, "conduction": -4.822}}, "edges_in_this_cell's_zone": ["0.43 Å⁻¹ from Γ", "Γ"], "gap_eV": 3.083, "least_direct_gap_eV": 3.576, "vacuum_rise_from_far_to_facing_side_eV": 0.0, "before_relaxing": {"symbols": ["Br", "Bi", "O", "O", "Bi", "Br"], "cell": [[3.876, 0.0, 0.0], [0.0, 3.876, 0.0], [0.0, 0.0, 19.5568]], "positions": [[0.0, 1.938, 7.0], [1.938, 0.0, 8.57], [0.0, 0.0, 9.7784], [1.938, 1.938, 9.7784], [0.0, 1.938, 10.9868], [1.938, 0.0, 12.5568]]}, "relaxed": {"symbols": ["Br", "Bi", "O", "O", "Bi", "Br"], "cell": [[3.898325, 0.0, 0.0], [0.0, 3.898325, 0.0], [0.0, 0.0, 19.696938]], "positions": [[0.0, 1.949162, 7.0], [1.949162, 0.0, 8.593389], [0.0, 0.0, 9.848469], [1.949162, 1.949162, 9.848469], [0.0, 1.949162, 11.103549], [1.949162, 0.0, 12.696938]]}}, "alignment": "type II, with electrons in BiOBr and holes in MgAl₂Se₄, 0.50 eV apart", "barriers_from_first_into_second_eV": {"electron": -1.602, "hole": 2.585}, "stack": {"principal_strains": [[0.0036, -0.0153], [0.016, -0.0036]], "spacing_A": 3.551, "rigid_binding_meV_per_A2": 11.17, "rise_of_second_sheet_by_the_dipole_eV": -0.009, "before_relaxing": {"symbols": ["Mg", "Se", "Se", "Al", "Al", "Se", "Se", "Mg", "Se", "Se", "Al", "Al", "Se", "Se", "Mg", "Se", "Se", "Al", "Al", "Se", "Se", "Mg", "Se", "Se", "Al", "Al", "Se", "Se", "Mg", "Se", "Se", "Al", "Al", "Se", "Se", "Mg", "Se", "Se", "Al", "Al", "Se", "Se", "Mg", "Se", "Se", "Al", "Al", "Se", "Se", "Mg", "Se", "Se", "Al", "Al", "Se", "Se", "Mg", "Se", "Se", "Al", "Al", "Se", "Se", "Mg", "Se", "Se", "Al", "Al", "Se", "Se", "Mg", "Se", "Se", "Al", "Al", "Se", "Se", "Mg", "Se", "Se", "Al", "Al", "Se", "Se", "Br", "Bi", "O", "O", "Bi", "Br", "Br", "Bi", "O", "O", "Bi", "Br", "Br", "Bi", "O", "O", "Bi", "Br", "Br", "Bi", "O", "O", "Bi", "Br", "Br", "Bi", "O", "O", "Bi", "Br", "Br", "Bi", "O", "O", "Bi", "Br", "Br", "Bi", "O", "O", "Bi", "Br", "Br", "Bi", "O", "O", "Bi", "Br", "Br", "Bi", "O", "O", "Bi", "Br", "Br", "Bi", "O", "O", "Bi", "Br"], "cell": [[7.768558, 0.0, 0.0], [0.0, 19.803255, 0.0], [0.0, 0.0, 32.58196]], "positions": [[5.826419, 3.300542, 11.786511], [3.884279, 4.400723, 13.23052], [3.884279, 2.200361, 10.342501], [3.884279, 4.400723, 15.516418], [3.884279, 2.200361, 8.056604], [5.826419, 3.300542, 16.573022], [5.826419, 3.300542, 7.0], [3.884279, 0.0, 11.786511], [1.94214, 1.100181, 13.23052], [1.942139, 18.703074, 10.342501], [1.94214, 1.100181, 15.516418], [1.942139, 18.703074, 8.056604], [3.884279, 0.0, 16.573022], [3.884279, 0.0, 7.0], [5.826419, 9.901627, 11.786511], [3.884279, 11.001808, 13.23052], [3.884279, 8.801446, 10.342501], [3.884279, 11.001808, 15.516418], [3.884279, 8.801446, 8.056604], [5.826419, 9.901627, 16.573022], [5.826419, 9.901627, 7.0], [3.884279, 6.601085, 11.786511], [1.94214, 7.701266, 13.23052], [1.942139, 5.500904, 10.342501], [1.94214, 7.701266, 15.516418], [1.942139, 5.500904, 8.056604], [3.884279, 6.601085, 16.573022], [3.884279, 6.601085, 7.0], [1.94214, 3.300542, 11.786511], [0.0, 4.400723, 13.23052], [-0.0, 2.200361, 10.342501], [0.0, 4.400723, 15.516418], [-0.0, 2.200361, 8.056604], [1.94214, 3.300542, 16.573022], [1.94214, 3.300542, 7.0], [0.0, 0.0, 11.786511], [5.826419, 1.100181, 13.23052], [5.826418, 18.703074, 10.342501], [5.826419, 1.100181, 15.516418], [5.826418, 18.703074, 8.056604], [0.0, 0.0, 16.573022], [0.0, 0.0, 7.0], [5.826419, 16.502712, 11.786511], [3.884279, 17.602893, 13.23052], [3.884279, 15.402531, 10.342501], [3.884279, 17.602893, 15.516418], [3.884279, 15.402531, 8.056604], [5.826419, 16.502712, 16.573022], [5.826419, 16.502712, 7.0], [3.884279, 13.20217, 11.786511], [1.94214, 14.302351, 13.23052], [1.942139, 12.101989, 10.342501], [1.94214, 14.302351, 15.516418], [1.942139, 12.101989, 8.056604], [3.884279, 13.20217, 16.573022], [3.884279, 13.20217, 7.0], [1.94214, 9.901627, 11.786511], [0.0, 11.001808, 13.23052], [-0.0, 8.801446, 10.342501], [0.0, 11.001808, 15.516418], [-0.0, 8.801446, 8.056604], [1.94214, 9.901627, 16.573022], [1.94214, 9.901627, 7.0], [0.0, 6.601085, 11.786511], [5.826419, 7.701266, 13.23052], [5.826418, 5.500904, 10.342501], [5.826419, 7.701266, 15.516418], [5.826418, 5.500904, 8.056604], [0.0, 6.601085, 16.573022], [0.0, 6.601085, 7.0], [1.94214, 16.502712, 11.786511], [0.0, 17.602893, 13.23052], [-0.0, 15.402531, 10.342501], [0.0, 17.602893, 15.516418], [-0.0, 15.402531, 8.056604], [1.94214, 16.502712, 16.573022], [1.94214, 16.502712, 7.0], [0.0, 13.20217, 11.786511], [5.826419, 14.302351, 13.23052], [5.826418, 12.101989, 10.342501], [5.826419, 14.302351, 15.516418], [5.826418, 12.101989, 8.056604], [0.0, 13.20217, 16.573022], [0.0, 13.20217, 7.0], [2.252139, 16.012604, 25.58196], [0.31, 14.032279, 23.988571], [0.31, 16.012604, 22.733491], [2.252139, 14.032279, 22.733491], [2.252139, 16.012604, 21.478411], [0.31, 14.032279, 19.885022], [6.136418, 16.012604, 25.58196], [4.194279, 14.032279, 23.988571], [4.194279, 16.012604, 22.733491], [6.136418, 14.032279, 22.733491], [6.136418, 16.012604, 21.478411], [4.194279, 14.032279, 19.885022], [2.252139, 12.051953, 25.58196], [0.31, 10.071628, 23.988571], [0.31, 12.051953, 22.733491], [2.252139, 10.071628, 22.733491], [2.252139, 12.051953, 21.478411], [0.31, 10.071628, 19.885022], [6.136418, 12.051953, 25.58196], [4.194279, 10.071628, 23.988571], [4.194279, 12.051953, 22.733491], [6.136418, 10.071628, 22.733491], [6.136418, 12.051953, 21.478411], [4.194279, 10.071628, 19.885022], [2.252139, 8.091302, 25.58196], [0.31, 6.110977, 23.988571], [0.31, 8.091302, 22.733491], [2.252139, 6.110977, 22.733491], [2.252139, 8.091302, 21.478411], [0.31, 6.110977, 19.885022], [6.136418, 8.091302, 25.58196], [4.194279, 6.110977, 23.988571], [4.194279, 8.091302, 22.733491], [6.136418, 6.110977, 22.733491], [6.136418, 8.091302, 21.478411], [4.194279, 6.110977, 19.885022], [2.252139, 4.130651, 25.58196], [0.31, 2.150326, 23.988571], [0.31, 4.130651, 22.733491], [2.252139, 2.150326, 22.733491], [2.252139, 4.130651, 21.478411], [0.31, 2.150326, 19.885022], [6.136418, 4.130651, 25.58196], [4.194279, 2.150326, 23.988571], [4.194279, 4.130651, 22.733491], [6.136418, 2.150326, 22.733491], [6.136418, 4.130651, 21.478411], [4.194279, 2.150326, 19.885022], [2.252139, 0.17, 25.58196], [0.31, 17.99293, 23.988571], [0.31, 0.17, 22.733491], [2.252139, 17.99293, 22.733491], [2.252139, 0.17, 21.478411], [0.31, 17.99293, 19.885022], [6.136418, 0.17, 25.58196], [4.194279, 17.99293, 23.988571], [4.194279, 0.17, 22.733491], [6.136418, 17.99293, 22.733491], [6.136418, 0.17, 21.478411], [4.194279, 17.99293, 19.885022]]}, "relaxed": {"symbols": ["Mg", "Se", "Se", "Al", "Al", "Se", "Se", "Mg", "Se", "Se", "Al", "Al", "Se", "Se", "Mg", "Se", "Se", "Al", "Al", "Se", "Se", "Mg", "Se", "Se", "Al", "Al", "Se", "Se", "Mg", "Se", "Se", "Al", "Al", "Se", "Se", "Mg", "Se", "Se", "Al", "Al", "Se", "Se", "Mg", "Se", "Se", "Al", "Al", "Se", "Se", "Mg", "Se", "Se", "Al", "Al", "Se", "Se", "Mg", "Se", "Se", "Al", "Al", "Se", "Se", "Mg", "Se", "Se", "Al", "Al", "Se", "Se", "Mg", "Se", "Se", "Al", "Al", "Se", "Se", "Mg", "Se", "Se", "Al", "Al", "Se", "Se", "Br", "Bi", "O", "O", "Bi", "Br", "Br", "Bi", "O", "O", "Bi", "Br", "Br", "Bi", "O", "O", "Bi", "Br", "Br", "Bi", "O", "O", "Bi", "Br", "Br", "Bi", "O", "O", "Bi", "Br", "Br", "Bi", "O", "O", "Bi", "Br", "Br", "Bi", "O", "O", "Bi", "Br", "Br", "Bi", "O", "O", "Bi", "Br", "Br", "Bi", "O", "O", "Bi", "Br", "Br", "Bi", "O", "O", "Bi", "Br"], "cell": [[7.768558, 0.0, 0.0], [0.0, 19.803255, 0.0], [0.0, 0.0, 32.799255]], "positions": [[5.831136, 3.296272, 11.787649], [3.886721, 4.378776, 13.240429], [3.88576, 2.215014, 10.347462], [3.884851, 4.402188, 15.524225], [3.883746, 2.200991, 8.064951], [5.828839, 3.319798, 16.603805], [5.825957, 3.290734, 7.001369], [3.888584, 19.799268, 11.78917], [1.943183, 1.082601, 13.245347], [1.943696, 18.718411, 10.34911], [1.940888, 1.105967, 15.530557], [1.941706, 18.70325, 8.065548], [3.881765, 0.015531, 16.599617], [3.883891, 19.793323, 7.001854], [5.831126, 9.897457, 11.786044], [3.886931, 10.979139, 13.234141], [3.885678, 8.817156, 10.344585], [3.886157, 10.995323, 15.516664], [3.883772, 8.802248, 8.063752], [5.830702, 9.911287, 16.58877], [5.825971, 9.892501, 7.0], [3.888677, 6.596779, 11.78674], [1.942761, 7.682118, 13.227691], [1.943651, 5.515531, 10.346901], [1.939233, 7.709359, 15.507872], [1.941615, 5.50178, 8.064835], [3.878488, 6.623098, 16.564273], [3.883836, 6.59111, 7.000871], [1.946855, 3.296273, 11.787649], [0.002442, 4.378777, 13.240429], [0.001479, 2.215014, 10.347463], [7.76913, 4.402187, 15.524225], [7.768025, 2.200991, 8.064952], [1.94456, 3.319798, 16.603806], [1.941679, 3.290735, 7.001369], [0.004306, 19.799268, 11.789172], [5.827462, 1.0826, 13.245347], [5.827973, 18.718412, 10.34911], [5.825167, 1.105966, 15.530556], [5.825985, 18.70325, 8.065549], [7.766043, 0.015531, 16.599616], [7.768171, 19.793323, 7.001854], [5.830852, 16.49898, 11.788476], [3.886462, 17.583991, 13.249426], [3.885727, 15.418591, 10.347316], [3.884822, 17.602778, 15.53612], [3.883806, 15.402665, 8.064901], [5.827901, 16.507418, 16.609311], [5.825981, 16.493308, 7.001472], [3.888756, 13.198188, 11.78764], [1.943084, 14.285593, 13.238998], [1.943705, 12.118001, 10.346778], [1.939773, 14.302577, 15.521875], [1.941741, 12.102114, 8.064515], [3.880251, 13.20299, 16.574028], [3.883895, 13.192769, 7.001085], [1.946848, 9.897457, 11.786045], [0.00265, 10.97914, 13.234142], [0.001398, 8.817156, 10.344586], [0.001877, 10.995323, 15.516665], [7.768051, 8.802248, 8.063751], [1.946423, 9.911286, 16.588771], [1.941692, 9.892501, 7.0], [0.0044, 6.596778, 11.78674], [5.82704, 7.682119, 13.227691], [5.82793, 5.51553, 10.3469], [5.823512, 7.709359, 15.507871], [5.825894, 5.50178, 8.064835], [7.762767, 6.623099, 16.564274], [7.768115, 6.591109, 7.00087], [1.946568, 16.49898, 11.788479], [0.002183, 17.58399, 13.249425], [0.001448, 15.418591, 10.347316], [7.769101, 17.602777, 15.53612], [7.768085, 15.402665, 8.064902], [1.943623, 16.507418, 16.609312], [1.941701, 16.493308, 7.001471], [0.004477, 13.198189, 11.78764], [5.827363, 14.285593, 13.238999], [5.827984, 12.118001, 10.346779], [5.824051, 14.302578, 15.521875], [5.82602, 12.102115, 8.064516], [7.764529, 13.20299, 16.574028], [7.768174, 13.192769, 7.001085], [2.251082, 16.013387, 25.799245], [0.309123, 14.036937, 24.212378], [0.309646, 16.014845, 22.980973], [2.252438, 14.032129, 22.956197], [2.250052, 16.015259, 21.717614], [0.316869, 14.050934, 20.156156], [6.135363, 16.013388, 25.799255], [4.193296, 14.036895, 24.212367], [4.193914, 16.014847, 22.980973], [6.136713, 14.03213, 22.956198], [6.134343, 16.015285, 21.717562], [4.201139, 14.050932, 20.156156], [2.250176, 12.050669, 25.798057], [0.308363, 10.073508, 24.21664], [0.308473, 12.05253, 22.976917], [2.249737, 10.073287, 22.955551], [2.252342, 12.052466, 21.722854], [0.299413, 10.073124, 20.129542], [6.134452, 12.050667, 25.798062], [4.192653, 10.073555, 24.216616], [4.192745, 12.052527, 22.976918], [6.134009, 10.073287, 22.955549], [6.136547, 12.052417, 21.722826], [4.183694, 10.073128, 20.129544], [2.251146, 8.093363, 25.798017], [0.309297, 6.108949, 24.212695], [0.308613, 8.094556, 22.978753], [2.251962, 6.11156, 22.95643], [2.250793, 8.093833, 21.724001], [0.31925, 6.097501, 20.16713], [6.135426, 8.093365, 25.798017], [4.193579, 6.108934, 24.212707], [4.192895, 8.094559, 22.978758], [6.136248, 6.111561, 22.956432], [6.135096, 8.093837, 21.724006], [4.203531, 6.097496, 20.167126], [2.251865, 4.131456, 25.798726], [0.309108, 2.149572, 24.212857], [0.310008, 4.128637, 22.981135], [2.249302, 2.149257, 22.954035], [2.249196, 4.128717, 21.719842], [0.304249, 2.148515, 20.125104], [6.136153, 4.131458, 25.798728], [4.193297, 2.149532, 24.212846], [4.194287, 4.128658, 22.981142], [6.13352, 2.149253, 22.954001], [6.133437, 4.12876, 21.719811], [4.188517, 2.148511, 20.125097], [2.251158, 0.170671, 25.798808], [0.308909, 17.994413, 24.212338], [0.307809, 0.171157, 22.973928], [2.250677, 17.996018, 22.9546], [2.251168, 0.170705, 21.71665], [0.307399, 17.988979, 20.128701], [6.135438, 0.170669, 25.798815], [4.193111, 17.994484, 24.212301], [4.192072, 0.171134, 22.973934], [6.134947, 17.996014, 22.954607], [6.135303, 0.170702, 21.716599], [4.191667, 17.988983, 20.128706]]}}, "run_times": ["r²SCAN+rVV10 relaxation of a free sheet in VASP, on 8×8 k-points, 2 runs (6 to 7 atoms): 272 to 520 s each on 16 vCPUs (AMD EPYC).", "r²SCAN and HSE06 bands of a free sheet in VASP, on 12×12 k-points, 2 runs (6 to 7 atoms): 394 to 623 s each on 16 vCPUs (AMD EPYC, Intel Xeon).", "r²SCAN bands of a free sheet with spin–orbit coupling in VASP, on 24×24 k-points, 2 runs (6 to 7 atoms): 183 to 733 s each on 16 vCPUs (AMD EPYC).", "r²SCAN+rVV10 search for the stack's spacing in VASP, on 3×2 k-points (144 atoms): 5,008 s on 60 vCPUs (AMD EPYC).", "r²SCAN+rVV10 relaxation of the stack in VASP, on 3×2 k-points, 2 runs (144 atoms): 5,193 to 6,401 s each on 60 vCPUs (AMD EPYC).", "r²SCAN+rVV10 energy and dipole of the stack in VASP, on 3×2 k-points (144 atoms): 4,215 s on 60 vCPUs (AMD EPYC).", "r²SCAN+rVV10 energy and dipole of the stack's lower sheet in VASP, on 3×2 k-points (84 atoms): 1,756 s on 60 vCPUs (AMD EPYC).", "r²SCAN+rVV10 energy and dipole of the stack's upper sheet in VASP, on 3×2 k-points (60 atoms): 1,574 s on 60 vCPUs (AMD EPYC)."]}